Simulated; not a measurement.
{"formula": "Pb0.486Ge0.514Te", "space_group": "Fm-3m", "property": "random alloy", "of": {"alloy": "Pb1-xGexTe", "x": 0.514}, "method": {"name": "r²SCAN+rVV10 on a special quasirandom cell of 70 atoms, at 0 K and without the entropy of mixing; the gap is HSE06's without spin–orbit coupling, self-consistent on one k-point, plus what a dense mesh adds in the end members, and with degenerate band edges averaged", "program": "The DFT code, and icet 4.0 for the arrangement", "known_error": "We have no test on such alloys, and in our tests on seven alloys with a gap and no moments, whose interaction parameters were between 0 and 0.25 eV, those lay 0.03 eV from measured or fitted values on average, usually above."}, "notes": ["The distances are means over each shared site's 6 nearest atoms in the structure that is given, and leave out any bond that the cell has formed since.", "The formation energy is relative to fcc Pb, diamond Ge and trigonal Te.", "Our list of phases has no other structure of this formula, so none was compared."], "caution": "Some of these results are doubtful; see the notes after them.", "structure": {"cell": {"a": 6.292}, "sites": [[{"Pb": 0.486, "Ge": 0.514}, "4a", 0, 0, 0], ["Te", "4b", 0.5, 0.5, 0.5]], "relaxed_in": "r²SCAN+rVV10", "starting_structure": "one between the relaxed PbTe and GeTe, both begun in the structure of PbTe, which is a measured one from the Crystallography Open Database"}, "values": {"band_gap_eV": null, "end_members_gaps_in_this_structure_eV": {"PbTe": 1.15, "GeTe": 0.42}, "mixing_energy_meV_per_atom": 19.3, "interaction_parameter_eV_per_shared_site": 0.155, "formation_energy_eV_per_atom": -0.228, "density_g_per_cm3": 7.09, "volume_Å3_per_atom": 31.1, "volume_above_vegards_law_percent": 4.0, "mean_lengths_of_the_given_structures_bonds_Å": {"Pb–Te": 3.23, "Ge–Te": 3.1}}, "ground_state": {"method": "r²SCAN+rVV10", "program": "dft", "energy_above_hull_meV_per_atom": 45}, "notes_on_the_results": {"notes": ["The cell didn't keep the structure that is given, since the atoms of one kind of site moved 0.15 Å together, so its values are those of a distorted form.", "Its gap in HSE06 has no value. Taken as they stand, this cell's levels give 1.35 eV, but that is 0.4 eV above the line between the end members' gaps, which may come from a distortion that they weren't free to make, or from so small a cell's lack of the clusters that would narrow it.", "By a learned potential, GeTe would distort in this structure and gain 23 meV per atom. Its energy and volume leave that out, while the alloy's cell was free to distort, so the mixing energy may be too low, and the departure from Vegard's law may be the distortion's.", "Among measured and predicted phases the hull is of GeTe (R-3m) and PbTe (Fm-3m), and lies 26 meV per atom below the end members in this structure, from which the mixing energy is taken.", "The structure is the supercell's average, in PbTe's symmetry, and the atoms lie up to 0.37 Å from its sites. A learned potential took the relaxation's first steps, and DFT finished it."]}, "run_times": {"this_property": ["r²SCAN+rVV10 single point, 7 runs (2 atoms): from 1 s (9×9×9 k-mesh) to 11 s (6×6×6 k-mesh, spin-polarised) on 4 vCPUs, summing to 41 s.", "r²SCAN+rVV10 relaxation, 2 runs (2 atoms): 10 s (5×5×5 k-mesh, 5 steps) and 10 s (7×7×7 k-mesh, 4 steps) on 4 vCPUs (Intel Xeon).", "r²SCAN+rVV10 relaxation (70 atoms, 2×2×2 k-mesh, 12 steps): 21 min on 16 vCPUs (AMD EPYC).", "r²SCAN+rVV10 single point with band energies, 10 runs (2 atoms): from 1 s (432 k-points, bands at 4 k-points) to 8 s (5×5×5 k-mesh, bands at 13 k-points) on 4 vCPUs, summing to 31 s.", "r²SCAN+rVV10 single point with band energies (70 atoms, 1 k-point, bands at 16 k-points): 11 min on 16 vCPUs (AMD EPYC).", "r²SCAN+rVV10+SOC single point with band energies, 4 runs (2 atoms): from 8 s (35 k-points, bands at 5 k-points) to 38 s (5×5×5 k-mesh, with a search for the band edges) on 4 vCPUs (Intel Xeon), summing to 72 s.", "r²SCAN+rVV10+SOC single point with band energies (70 atoms, 1 k-point, bands at 2 k-points): 57 min on 16 vCPUs (AMD EPYC).", "The learned potential PET-MAD, first guess at the structure, which DFT may not use (2 atoms): 9 s on 4 vCPUs (Intel Xeon).", "The learned potential PET-MAD, relaxations of the shaken end members, with the choice of their supercell (70 atoms): 26 s on 4 vCPUs (AMD EPYC).", "HSE06 single point with band energies, 4 runs (2 atoms, bands at 5 k-points): from 9 s (35 k-points) to 15 s (7×7×7 k-mesh) on 16 vCPUs, summing to 50 s.", "icet and the learned potential PET-MAD, search for a special quasirandom structure, and its relaxation to start DFT from (70 atoms): 85 s on 4 vCPUs (AMD EPYC).", "HSE06 single point with unfolded bands (70 atoms, 1 k-point, bands at 2 k-points): 20 min on 32 vCPUs (Intel Xeon).", "Together these used 34 vCPU-hours.", "Of these, the runs added for a random alloy's supercell used 34 vCPU-hours.", "Its runs, timed or not, include those on its pure end members."]}}